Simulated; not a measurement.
{"formula": "LaCu2Sn2", "space_group": "P4/nmm", "property": "plasma frequency and Fermi velocity", "method": {"name": "r²SCAN", "program": "The DFT code and BoltzTraP2 26.3.1", "known_error": "In our tests on 28 metals, its plasma frequencies missed the measured ones by 13% in the median and were mostly too high, most of all in the magnets Fe and FeSn, at 1.7 and 2.6 times the measured."}, "notes": ["BoltzTraP2 interpolated the bands from 654 irreducible k-points. The sums over the Fermi surface are at 300 K, without spin–orbit coupling. The plasma frequency is Drude's, unscreened. All electrons are taken to have one mean free path λ, which isn't calculated. Correlations that make electrons heavier are left out."], "caution": "The crystal's structure or ground state is in some doubt; see the notes after the results.", "values": {"plasma_frequency_eV": 4.22, "rms_fermi_velocity_1e5_m_per_s": 6.34, "resistivity_times_mean_free_path_1e-16_ohm_m2": 18.6, "lowest_plasma_frequency_eV": 3.47, "highest_plasma_frequency_eV": 4.55, "resistivity_times_mean_free_path_along_best_axis_1e-16_ohm_m2": 16.1, "resistivity_times_mean_free_path_along_worst_axis_1e-16_ohm_m2": 26.8}, "structure": {"origin_choice": 2, "cell": {"a": 4.51, "c": 10.561}, "sites": [["La", "2c", 0.25, 0.25, 0.2389], ["Cu", "2a", 0.75, 0.25, 0], ["Cu", "2c", 0.25, 0.25, 0.6333], ["Sn", "2b", 0.75, 0.25, 0.5], ["Sn", "2c", 0.25, 0.25, 0.875]], "relaxed_in": "r²SCAN", "starting_structure": "a measured one from the Crystallography Open Database"}, "ground_state": {"method": "r²SCAN", "program": "dft", "energy_above_hull_meV_per_atom": 0, "magnetic_order": "none"}, "notes_on_the_results": {"notes": ["The plasma frequency is 4.55 eV in the ab plane and 3.47 along c, with a root mean square of 4.22.", "The resistivity times λ is 16.1 × 10⁻¹⁶ Ω m² in the ab plane and 26.8 along c, with a harmonic mean of 18.6.", "The remaining notes are on the crystal's structure and ground state.", "Learned potentials relaxed some other structures of this formula and put them higher, and DFT didn't calculate them, so one may still be lower."]}, "run_times": {"this_property": ["r²SCAN single point with band energies (10 atoms, 216 k-points, bands at 50 k-points): 46 s on 4 vCPUs (Intel Xeon).", "r²SCAN single point with band energies, 6 runs (10 atoms, 216 k-points): from 12 s (bands at 105 k-points) to 47 s (bands at 654 k-points) on 16 vCPUs, summing to 3.1 min.", "BoltzTraP2, band interpolation and Boltzmann transport, 4 runs (10 atoms): from 3 s (6 bands, 50 irreducible k-points) to 7 s (7 bands, 654 irreducible k-points) on 4 vCPUs (Intel Xeon), summing to 20 s.", "Together these used 53 vCPU-minutes."]}}